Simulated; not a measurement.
{"formula": "CsRb2CdBr5", "space_group": "I4/mcm", "property": "spin–orbit splittings at the band edges", "method": {"name": "r²SCAN with spin–orbit coupling", "program": "dft", "known_error": "In our tests on 11 semiconductors with no atom heavier than tellurium, r²SCAN's split-off energies were typically 5% under the measured ones (in Carrier and Wei, arXiv:cond-mat/0403409), while its gaps are usually too narrow, and its spin splittings have had only one test against measurement (Sakano et al., arXiv:1205.3005)."}, "notes": ["The bands, and so the gap, were made self-consistent with spin–orbit coupling, with no atom moved.", "The crystal has an inversion, which with time reversal keeps every level twofold, so no band's spins are split.", "Coordinates of k are in the reciprocal axes of the conventional cell.", "The remaining notes are on the crystal's structure and ground state.", "The gap of a halide in r²SCAN+rVV10 is typically 25 to 35% too narrow, by our tests."], "values": {"r²SCAN_gap_without_the_coupling_eV": 3.5, "r²SCAN_gap_with_the_coupling_eV": 3.43, "valence_top_at": "zone-boundary point k = (0, 0, 1)", "conduction_bottom_at": "Γ", "valence_spin_splitting_meV": 0, "valence_spin_splitting_coefficient_α_eV_Å": 0, "conduction_spin_splitting_meV": 0, "conduction_spin_splitting_coefficient_α_eV_Å": 0}, "structure": {"cell": {"a": 9.138, "c": 15.569}, "sites": [["Cs", "4a", 0, 0, 0.25], ["Rb", "8h", 0.1538, 0.6538, 0], ["Cd", "4b", 0, 0.5, 0.25], ["Br", "4c", 0, 0, 0], ["Br", "16l", 0.1552, 0.6552, 0.355]], "relaxed_in": "r²SCAN+rVV10", "starting_structure": "a calculated one from the Alexandria database"}, "ground_state": {"method": "r²SCAN+rVV10", "program": "dft", "energy_above_hull_meV_per_atom": 12, "magnetic_order": "none"}, "notes_on_the_results": {"notes": ["Without the coupling, neither edge is a threefold level that lies clear of the other bands, so no split-off energy is given."]}, "run_times": {"this_property": ["r²SCAN single point, 2 runs (18 atoms): 13 s (16 k-points) and 39 s (75 k-points) on 4 vCPUs (Intel Xeon).", "r²SCAN single point with band energies (18 atoms, 16 k-points, bands at 37 k-points): 11 s on 16 vCPUs (Intel Xeon).", "r²SCAN single point with band energies, 2 runs (18 atoms, 16 k-points): 18 s (bands at 6 k-points) and 22 s (bands at 12 k-points) on 4 vCPUs (Intel Xeon).", "r²SCAN+SOC single point with band energies (18 atoms, 16 k-points, with a search for the band edges over many further k-points): 50 s on 16 vCPUs (Intel Xeon).", "Together these used 22 vCPU-minutes."]}}